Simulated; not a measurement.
{"formula": "Hf2CuAl3", "space_group": "Cm", "property": "Bader charges", "method": {"name": "r²SCAN, with Bader's analysis of the density", "program": "our DFT code", "known_error": "In our tests on over 100 crystals, our DFT code's and VASP's mean charges of an element differed by 0.01 e in the median, and by about 0.3 e at most, in perchlorates, where our DFT code's match a calculation with all the electrons."}, "notes": ["Sites are numbered by element in the order of the structure's list, and are given only where an element's atoms differ by 0.05 e or more.", "A Bader charge is not an oxidation state: in a salt it's usually smaller, and in an alloy it also counts how the atoms share the space.", "Our own script averages the atoms' charges, and gives any maximum of the density on a bond between two like atoms of a non-metal or metalloid to those atoms.", "Electrons between the atoms, as in an electride, count as an atom's unless the density has a maximum there.", "The values leave out spin–orbit coupling."], "structure": {"cell": {"a": 9.763, "b": 4.279, "c": 6.3, "beta": 129.89}, "sites": [["Hf", "2a", 0, 0, 0], ["Hf", "2a", 0.0492, 0, 0.5441], ["Cu", "2a", 0.3544, 0, 0.5576], ["Al", "2a", 0.359, 0, 0.1368], ["Al", "2a", 0.6748, 0, 0.9347], ["Al", "2a", 0.6998, 0, 0.4206]], "relaxed_in": "r²SCAN", "starting_structure": "a guess, made by putting other elements into another crystal's structure, and relaxing or resizing it with learned potentials"}, "values": {"mean_charges_e": {"Hf": 1.16, "Cu": -1.8, "Al": -0.17}, "charges_of_unlike_sites_e": {"Al1": -0.6, "Al2": -0.25, "Al3": 0.32}, "mean_basin_volumes_Å3": {"Hf": 16.1, "Cu": 20.4, "Al": 16.1}}, "ground_state": {"method": "r²SCAN", "program": "our DFT code", "energy_above_hull_meV_per_atom": 56, "magnetic_order": "none"}, "notes_on_the_results": {"notes": ["The remaining notes are on the crystal's structure and ground state.", "The crystal lies 56 meV per atom above another structure of this formula, one from the Materials Project in space group R-3m."]}, "run_times": {"this_property": ["Our DFT code, r²SCAN single point with Bader charges (6 atoms, 864 k-points): 83 s on 4 vCPUs (Intel Xeon)."]}}